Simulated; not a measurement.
{"formula": "EuCuBi", "space_group": "P6_3/mmc", "property": "magnetic ground state among collinear orders", "method": {"name": "r²SCAN+rVV10", "program": "dft", "known_error": "On compounds whose moments are Eu's in our tests, it told rightly whether a magnet has a net moment or is an antiferromagnet in 40 of 65, gave a net moment to 25 of the 51 antiferromagnets, and gave moments to all 6 that have no magnetic order."}, "notes": ["The moments are spins alone, and a site's is that within a sphere whose radius is about 0.4 of its atom's shortest bond.", "The values with spin–orbit coupling rest on a further run, with no atom moved and the spins started along c. All the others leave it out.", "The polarisation is averaged over about 0.1 eV.", "Eu's filled 4f levels lie too high, and can add states of one spin at the Fermi level, so the polarisation may be far too large.", "r²SCAN puts Eu's filled 4f levels too high, which narrows the gap of a compound of divalent Eu or closes it, and its volume can be 5% too small."], "caution": "Some of these results are doubtful; see the notes after them.", "structure": {"cell": {"a": 4.582, "c": 8.433}, "sites": [["Eu", "2a", 0, 0, 0], ["Cu", "2c", "1/3", "2/3", 0.25], ["Bi", "2d", "1/3", "2/3", 0.75]], "relaxed_in": "r²SCAN+rVV10", "starting_structure": "a calculated one from the Materials Project"}, "values": {"magnetic_order": "ferromagnetic", "kind_of_order_is_decided_in_this_method": true, "net_moment_μB_per_formula_unit": 7.01, "magnetisation_T": 1.06, "site_moments_μB": {"Eu": 6.89, "Bi": -0.04}, "spin_polarisation_at_fermi_level_percent": 95, "with_spin_orbit": {"sizes_of_spin_moments_μB": {"Eu": 6.86}, "net_spin_moment_μB_per_formula_unit": 7.01}, "without_it_on_the_same_k_points": {"sizes_of_spin_moments_μB": {"Eu": 6.89}, "net_spin_moment_μB_per_formula_unit": 7.01}, "list_of_orders": [{"order": "parallel spins", "energy_meV_per_magnetic_atom": 0}, {"order": "spins opposed in half of the Eu–Eu pairs at 4.22 Å and none at 4.58 Å", "energy_meV_per_magnetic_atom": 5.6}, {"order": "spins opposed in half of the Eu–Eu pairs at 4.22 Å and 1/3 at 4.58 Å", "energy_meV_per_magnetic_atom": 11.5}, {"order": "spins opposed in all of the Eu–Eu pairs at 4.22 Å and none at 4.58 Å", "energy_meV_per_magnetic_atom": 12.2}]}, "measured": ["The measured magnetic order of its Eu atoms is antiferromagnetic, down to 2 K, by magnetic susceptibility, on a single crystal (Wang et al., arXiv:2303.11894, 2023).", "A real order can be non-collinear, or repeat over a longer distance than any of the few arrangements that are calculated.", "Measured: saturation moment per atom 2.43 μB (hexagonal ZrBeSi-type, single crystal, in a saturating field, along c, 2 K, isothermal magnetisation up to 16 T).", "Measured: saturation moment per atom 2.383 μB (hexagonal ZrBeSi-type, single crystal, in a saturating field, in the basal plane, 2 K, isothermal magnetisation up to 16 T)."], "ground_state": {"method": "r²SCAN+rVV10", "program": "dft", "energy_above_hull_meV_per_atom": 53}, "notes_on_the_results": {"notes": ["By their coarse meshes of k-points, the list's energies can be several meV off.", "This is the lowest state found from seven collinear starts. The list's distances and energies, per Eu, are from rougher runs with fewer k-points, on the structure relaxed from parallel spins. With the full k-points, and relaxed only where that promised a gain, the best other state of short period lies 12.4 meV per Eu higher. An order that turns over less often, as with two layers up and two down, lies closer to parallel spins, at +5.7 meV per Eu with the full k-points, but isn't counted as the best other state. The list leaves out further states, from +12.4 up.", "It isn't a half-metal: the minority spin has a gap of 0.10 eV, but the Fermi level lies 0.09 eV below it.", "Spin–orbit coupling takes the ground state's density of states at the Fermi level from 0.17 to 0.32 per eV per atom.", "r²SCAN+rVV10 can choose the wrong magnetic order in a metal."]}}